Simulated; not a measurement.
{"formula": "Cd5OS4", "space_group": "I-4m2", "property": "effective masses", "method": {"name": "r²SCAN without spin–orbit coupling or phonons, as the bare bands' conductivity masses, averaged over each edge's carriers at 300 K", "program": "The DFT code and BoltzTraP2 26.3.1", "known_error": "In our tests against HSE06 with spin–orbit coupling, r²SCAN's mean masses were 8% off for the electrons of 12 semiconductors and 13% off for the holes of nine, which were mostly too light."}, "notes": ["A carrier's mass is the harmonic mean over directions.", "The distance to the next band is the least at one k-point, among the states within 0.1 eV of the edge.", "The remaining notes are on the crystal's structure and ground state.", "The gap of an oxide of Zn, Cd, In or tetravalent Sn in r²SCAN is often half the real one."], "structure": {"cell": {"a": 4.093, "c": 27.639}, "sites": [["Cd", "2a", 0, 0, 0], ["Cd", "4e", 0, 0, 0.2165], ["Cd", "4e", 0, 0, 0.3913], ["O", "2c", 0, 0.5, 0.25], ["S", "4f", 0, 0.5, 0.0543], ["S", "4f", 0, 0.5, 0.6627]], "relaxed_in": "r²SCAN", "starting_structure": "a calculated one, made by putting other elements into a structure from the Materials Project or the Crystallography Open Database and relaxing it with the learned potential PET-OMat"}, "values": {"electron_mass_mₑ": 0.16, "electron_masses_by_direction_mₑ": {"in the ab plane": 0.16, "along c": 0.15}, "electron_density_of_states_mass_mₑ": 0.15, "effective_density_of_conduction_states_at_300_K_per_cm3": 1.4e+18, "conduction_bottom_at": "Γ", "distance_to_the_next_conduction_band_eV": 1.94, "hole_mass_mₑ": 1.6, "hole_masses_by_direction_mₑ": {"in the ab plane": 1.3, "along c": 2.8}, "hole_density_of_states_mass_mₑ": 4.2, "effective_density_of_valence_states_at_300_K_per_cm3": 2.2e+20, "valence_top_at": "Γ", "distance_to_the_next_valence_band_eV": 0.0}, "ground_state": {"method": "r²SCAN", "program": "dft", "energy_above_hull_meV_per_atom": 48, "magnetic_order": "none"}, "notes_on_the_results": {"notes": ["Two bands meet at the valence top."]}, "run_times": {"this_property": ["r²SCAN single point with band energies, 2 runs (10 atoms, 49 k-points): 12 s (bands at 30 k-points) and 26 s (bands at 87 k-points) on 4 vCPUs (AMD EPYC).", "r²SCAN single point with band energies, 4 runs (10 atoms, 49 k-points): from 13 s (bands at 176 k-points) to 28 s (bands at 320 k-points) on 16 vCPUs (AMD EPYC), summing to 71 s.", "BoltzTraP2, band interpolation and Boltzmann transport (10 atoms, 6 bands, 432 irreducible k-points): 10 s on 4 vCPUs (AMD EPYC).", "Together these used 22 vCPU-minutes."]}}